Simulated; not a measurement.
{"formula": "SrHI3O9", "space_group": "P2_1/c", "property": "the gap, split-off energies, and Rashba and valley splittings of an insulator", "method": {"name": "a study of the band edges with spin–orbit coupling, starting from the crystal as relaxed in r²SCAN", "program": "dft", "settings": {"functional": "r2SCAN"}, "run_in": "r²SCAN with spin–orbit coupling", "as_run": ["The DFT code calculated the crystal again in r²SCAN with spin–orbit coupling, self-consistently and with no atom moved."], "in_general": "The DFT code finds the band edges self-consistently with spin–orbit coupling, on the ground state's structure. A Rashba or other linear coefficient is half the slope at which the spins' branches part, from where time reversal joins them. In r²SCAN, split-off energies lie typically 5% under the measurements in Carrier and Wei (arXiv:cond-mat/0403409). One giant Rashba splitting matches Sakano's photoemission (arXiv:1205.3005). The gaps are too narrow. The DFT code gives the levels and spins. Our own scripts take their differences and slopes, and take the crystal field out of a split-off energy by Hopfield's model."}, "notes": ["The DFT code calculated the crystal again in r²SCAN with spin–orbit coupling, self-consistently and with no atom moved.", "The crystal has an inversion, which with time reversal keeps every level twofold, so no band's spins are split."], "values": {"band_gap_with_spin–orbit_coupling_in_r²SCAN_in_eV": 3.64, "split-off_energy_of_the_valence_edge_in_r²SCAN_in_eV": null, "spin_splitting_at_the_valence_edge_in_r²SCAN_in_meV": 0, "linear_coefficient_of_the_valence_edge's_spin_splitting_in_r²SCAN_in_eV_Å": 0, "share_of_Rashba's_pattern_in_the_valence_edge's_spins_in_r²SCAN_in_%": 0, "share_of_the_valence_edge's_spins_on_one_axis_in_r²SCAN_in_%": null, "overall_share_of_the_valence_edge's_spins_on_one_axis_in_r²SCAN_in_%": null, "split-off_energy_of_the_conduction_edge_in_r²SCAN_in_eV": null, "spin_splitting_at_the_conduction_edge_in_r²SCAN_in_meV": 0, "linear_coefficient_of_the_conduction_edge's_spin_splitting_in_r²SCAN_in_eV_Å": 0, "share_of_Rashba's_pattern_in_the_conduction_edge's_spins_in_r²SCAN_in_%": 0, "share_of_the_conduction_edge's_spins_on_one_axis_in_r²SCAN_in_%": null, "overall_share_of_the_conduction_edge's_spins_on_one_axis_in_r²SCAN_in_%": null, "valley_splitting_of_the_valence_edge_in_r²SCAN_in_meV": 0}, "structure": {"cell": {"a": 7.085, "b": 16.1, "c": 7.385, "beta": 93.13}, "sites": [["Sr", "4e", 0.2401, 0.0437, 0.376], ["H", "4e", 0.0545, 0.63, 0.8138], ["I", "4e", 0.1515, 0.2307, 0.0324], ["I", "4e", 0.2667, 0.5256, 0.3772], ["I", "4e", 0.3814, 0.6859, 0.8641], ["O", "4e", 0.1147, 0.5144, 0.1736], ["O", "4e", 0.1401, 0.1849, 0.259], ["O", "4e", 0.1528, 0.1628, 0.6152], ["O", "4e", 0.1764, 0.0547, 0.0191], ["O", "4e", 0.1785, 0.6114, 0.769], ["O", "4e", 0.2198, 0.7455, 0.4695], ["O", "4e", 0.4094, 0.2213, 0.0129], ["O", "4e", 0.4459, 0.615, 0.0454], ["O", "4e", 0.478, 0.0245, 0.8011]], "relaxed_in": "r²SCAN", "starting_structure": "a calculated one from the Open Quantum Materials Database"}, "notes_on_the_results": {"notes": ["Band gap with the coupling: 3.64 eV, direct, at the zone-boundary point k = (0.5, 0, 0), against 3.70 eV without it. Here k is in the reciprocal axes of the conventional cell.", "Without the coupling, neither edge is a threefold level that lies clear of the other bands, so no split-off energy is given."]}, "run_times": {"this_calculation": ["r²SCAN+SOC single point with band energies (56 atoms, 12 k-points, with a search for the band edges over many further k-points): 74 s on 16 vCPUs (AMD EPYC)."]}}